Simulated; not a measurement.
{"formula": "SrW0.25Cr0.75O4", "space_group": "I4_1/a", "property": "random alloy", "of": {"alloy": "SrW1-xCrxO4", "x": 0.75}, "method": {"name": "r²SCAN on a special quasirandom cell of 120 atoms, at 0 K and without the entropy of mixing; the gap is HSE06's without spin–orbit coupling, self-consistent on one k-point, plus what a dense mesh adds in the end members, and with degenerate band edges averaged", "program": "The DFT code, and icet 4.0 for the arrangement", "known_error": "We have no test on chromates, and in our tests on 35 oxides of other early transition metals with wide gaps, HSE06 lay 1.0 eV above the measured edge of absorption on average; in 15 alloys, mostly of tetrahedral semiconductors, its bowing was 0.2 eV off on average."}, "notes": ["A point with no name holds a band edge of an end member, and in the alloy may lie on a valley's slope.", "In our tests two codes' mixing energies differed by up to 1.3 meV per atom, which here would be 0.04 eV in the interaction parameter.", "The distances are means over each shared site's 4 nearest atoms.", "Coordinates of k are in the reciprocal axes of the conventional cell."], "structure": {"origin_choice": 2, "cell": {"a": 5.258, "c": 12.222}, "sites": [["Sr", "4a", 0, 0.25, 0.125], [{"W": 0.25, "Cr": 0.75}, "4b", 0, 0.25, 0.625], ["O", "16f", 0.116, 0.0115, 0.7014]], "relaxed_in": "r²SCAN", "starting_structure": "one between the relaxed SrWO4 and SrCrO4, both begun in the structure of SrWO4, which is a calculated one from the Materials Project"}, "values": {"band_gap_eV": 3.98, "band_gap_with_spin_orbit_eV": 3.97, "gap_type": "indirect", "valence_top_at": "near k = (0.21, 0.1, 0.01)", "conduction_bottom_at": "Γ", "least_direct_gap_eV": 4.04, "gaps_to_the_conduction_edge_at_other_points_eV": {"near k = (0.36, 0.54, 0)": 4.26}, "bowing_at_this_x_eV": 2.37, "end_members_gaps_in_this_structure_eV": {"SrWO4": 6.07, "SrCrO4": 3.85}, "mixing_energy_meV_per_atom": 4.3, "interaction_parameter_eV_per_shared_site": 0.136, "formation_energy_eV_per_atom": -2.623, "density_g_per_cm3": 4.65, "volume_Å3_per_atom": 14.08, "volume_above_vegards_law_percent": 0.3, "mean_nearest_neighbour_distances_Å": {"W–O": 1.78, "Cr–O": 1.64}}, "ground_state": {"method": "r²SCAN", "program": "dft", "energy_above_hull_meV_per_atom": 14}, "notes_on_the_results": {"notes": ["The bowing is of the gap from near k = (0.21, 0.1, 0.01) to Γ, which is 6.15 eV in SrWO4 and 3.85 in SrCrO4.", "Among measured and predicted phases the hull is of SrCrO4 (P2_1/c) and SrWO4 (I4_1/a), and lies 10 meV per atom below the end members in this structure, from which the mixing energy is taken.", "The structure is the supercell's average, in SrWO4's symmetry, and the atoms lie up to 0.14 Å from its sites. A learned potential took the relaxation's first steps, and DFT finished it.", "The formation energy is relative to fcc Sr (ferromagnetic in r²SCAN, unlike the real metal; the moments lower that metal by about 8 meV per Sr atom), antiferromagnetic bcc Cr, bcc W and O₂ molecules."]}, "run_times": {"this_property": ["r²SCAN single point, 4 runs (12 atoms): from 3 s (32 k-points) to 10 s (80 k-points) on 4 vCPUs (AMD EPYC), summing to 24 s.", "r²SCAN relaxation (12 atoms, 75 k-points, 5 steps): 6 s on 4 vCPUs (AMD EPYC).", "r²SCAN single point with band energies, 2 runs (12 atoms, 75 k-points): 6 s (bands at 3 k-points) and 12 s (bands at 49 k-points) on 4 vCPUs (AMD EPYC).", "r²SCAN+SOC single point with band energies (12 atoms, 32 k-points, bands at 6 k-points): 7 s on 4 vCPUs (AMD EPYC).", "The learned potential PET-OMat, first guess at the structure, which DFT may not use (12 atoms): 12 s on 4 vCPUs (AMD EPYC).", "r²SCAN single point, 7 runs (12 atoms): from 5 s (32 k-points, light settings) to 21 s (80 k-points) on 4 vCPUs (Intel Xeon), summing to 97 s.", "r²SCAN single point, 3 runs (24 atoms, 64 k-points, spin-polarised, light settings): 6 to 10 s each on 16 vCPUs, summing to 23 s.", "r²SCAN relaxation, 3 runs (12 atoms): from 9 s (32 k-points, 2 steps) to 15 s (75 k-points, 5 steps) on 4 vCPUs (Intel Xeon), summing to 37 s.", "r²SCAN relaxation (120 atoms, 2×2×2 k-mesh, 4 steps): 51 s on 16 vCPUs (AMD EPYC).", "r²SCAN single point with band energies, 6 runs (12 atoms): from 8 s (10 k-points, bands at 3 k-points) to 14 s (75 k-points, bands at 81 k-points) on 4 vCPUs (Intel Xeon), summing to 63 s.", "r²SCAN single point with band energies (120 atoms, 1 k-point, bands at 9 k-points): 78 s on 16 vCPUs (AMD EPYC).", "The learned potential PET-MAD, relaxations of the shaken end members, with the choice of their supercell (120 atoms): 62 s on 4 vCPUs (AMD EPYC).", "HSE06 single point with band energies, 4 runs (12 atoms, bands at 3 k-points): from 7 s (32 k-points) to 25 s (10 k-points) on 16 vCPUs, summing to 76 s.", "icet and the learned potential PET-MAD, search for a special quasirandom structure, and its relaxation to start DFT from (120 atoms): 73 s on 4 vCPUs (AMD EPYC).", "r²SCAN+SOC single point with band energies, 2 runs (12 atoms, 10 k-points, bands at 3 k-points): 25 to 26 s each on 4 vCPUs (Intel Xeon).", "HSE06 single point with unfolded bands (120 atoms, 1 k-point, bands at 3 k-points): 46 min on 16 vCPUs (Intel Xeon).", "Together these used 14 vCPU-hours.", "Of these, the runs added for a random alloy's supercell (methods run: r²SCAN, a learned potential, HSE06, r²SCAN+SOC) used 14 vCPU-hours.", "A calculation may also rest on runs that weren't added for it.", "Its runs, timed or not, include those on its pure end members."]}}